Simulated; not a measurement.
{"formula": "Cs2AgPu3O12", "space_group": "R-3m", "property": "magnetic ground state among collinear orders", "method": {"name": "r²SCAN+U (U = 1 eV on Pu)", "program": "dft", "known_error": "Our tests don't give its error for the magnetic order of a compound of Np or Pu, and it can choose the wrong order, or give one to a crystal that really has none."}, "notes": ["The moments are spins alone, and a site's is that within a sphere whose radius is about 0.4 of its atom's shortest bond.", "A label such as O1 counts that element's sites, in the structure's order.", "The values with spin–orbit coupling rest on a further run, with no atom moved and the spins started along c. All the others leave it out. A small change in an actinide's spin doesn't show that the coupling matters little.", "The moments on plutonium are the spins alone, without the orbital moment, which opposes the spin and is usually as large or larger. The real moments on plutonium, and their order, may be quite different, or they may vanish.", "With spin–orbit coupling a gap in r²SCAN+U is usually too narrow, so it needn't be nearer the real one than the gap without."], "caution": "Some of these results are doubtful; see the notes after them.", "values": {"magnetic_order": "ferrimagnetic", "kind_of_order_is_decided_in_this_method": false, "net_moment_μB_per_formula_unit": 1.0, "magnetisation_T": 0.036, "site_moments_μB": {"Pu": [1.06, -1.08], "O1": [-0.01, -0.09], "O2": [0.05, -0.06]}, "with_spin_orbit": {"sizes_of_spin_moments_μB": {"Pu": 1.03}, "net_spin_moment_μB_per_formula_unit": 0.97}, "without_it_on_the_same_k_points": {"sizes_of_spin_moments_μB": {"Pu": 1.07}, "net_spin_moment_μB_per_formula_unit": 1.0}, "list_of_orders": [{"order": "the ground state's order (spins opposed in 2/3 of the Pu–Pu pairs at 3.99 Å, 2/3 at 6.36 Å and 2/3 at 6.91 Å)", "energy_meV_per_magnetic_atom": -11.0}, {"order": "spins opposed in 2/3 of the Pu–Pu pairs at 3.99 Å, 1/3 at 6.36 Å and 2/3 at 6.91 Å", "energy_meV_per_magnetic_atom": -11.0}, {"order": "spins opposed in 2/3 of the Pu–Pu pairs at 3.99 Å, 2/3 at 6.36 Å and 1/3 at 6.91 Å", "energy_meV_per_magnetic_atom": -10.6}, {"order": "spins opposed in 2/3 of the Pu–Pu pairs at 3.99 Å, 1/3 at 6.36 Å and 1/3 at 6.91 Å", "energy_meV_per_magnetic_atom": -10.5}, {"order": "parallel spins", "energy_meV_per_magnetic_atom": 0}]}, "structure": {"cell": {"a": 7.974, "c": 17.782}, "sites": [["Cs", "6c", 0, 0, 0.3844], ["Ag", "3a", 0, 0, 0], ["Pu", "9d", 0.5, 0, 0.5], ["O", "18h", 0.1282, 0.8718, 0.1781], ["O", "18h", 0.1498, 0.8502, 0.9345]], "relaxed_in": "r²SCAN+U (U = 1 eV on Pu)", "starting_structure": "a calculated one from the Alexandria database"}, "ground_state": {"method": "r²SCAN+U", "program": "dft", "energy_above_hull_meV_per_atom": 66}, "notes_on_the_results": {"notes": ["By their coarse meshes of k-points, the list's energies can be several meV off.", "The magnetic order is undecided, since the lowest states are too close to rank with confidence. One of them has opposed spins and no net moment, and the values are for another. Spins are opposed in 2/3 of the Pu–Pu pairs at 3.99 Å. The pairs that O bridges at over 140° are Pu–O–Pu at 3.99 Å (144°), 2/3 opposed.", "This is the lowest state found from seven collinear starts. The list's distances and energies, per Pu, are from rougher runs with fewer k-points, on the structure relaxed from parallel spins. With the full k-points, and relaxed only where that promised a gain, this state lies 11.0 meV per Pu below parallel spins. Relaxing this order promised next to no gain, so its structure is the one to which the parallel start relaxed. The list leaves out further states, from −0.3 up.", "The electrons with a U may settle in several states, and this is the lowest that a search found in this cell."]}}